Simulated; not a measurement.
{"formula": "PtRhO2", "space_group": "R-3m", "property": "plasma frequency and Fermi velocity", "method": {"name": "r²SCAN", "program": "The DFT code and BoltzTraP2 26.3.1", "known_error": "In our tests on 28 metals, its plasma frequencies missed the measured ones by 13% in the median and were mostly too high, most of all in the magnets Fe and FeSn, at 1.7 and 2.6 times the measured."}, "notes": ["BoltzTraP2 interpolated the bands from 3266 irreducible k-points. The sums over the Fermi surface are at 300 K, without spin–orbit coupling. The plasma frequency is Drude's, unscreened. All electrons are taken to have one mean free path λ, which isn't calculated. Correlations that make electrons heavier are left out."], "caution": "Some of these results are doubtful; see the notes after them.", "structure": {"cell": {"a": 3.001, "c": 18.271}, "sites": [["Pt", "3a", 0, 0, 0], ["Rh", "3b", 0, 0, 0.5], ["O", "6c", 0, 0, 0.1092]], "relaxed_in": "r²SCAN", "starting_structure": "a calculated one from the Alexandria database"}, "values": {"plasma_frequency_eV": 4.36, "rms_fermi_velocity_1e5_m_per_s": 9.71, "resistivity_times_mean_free_path_1e-16_ohm_m2": 25.1, "lowest_plasma_frequency_eV": 0.12, "highest_plasma_frequency_eV": 5.35, "resistivity_times_mean_free_path_along_best_axis_1e-16_ohm_m2": 16.7, "resistivity_times_mean_free_path_along_worst_axis_1e-16_ohm_m2": null}, "ground_state": {"method": "r²SCAN", "program": "dft", "energy_above_hull_meV_per_atom": 4, "magnetic_order": "none"}, "notes_on_the_results": {"notes": ["The plasma frequency is 5.35 eV in the ab plane and 0.12 along c, with a root mean square of 4.36. On their own k-mesh, these sums have 0.092 states per eV and atom at the Fermi level.", "The resistivity times λ is 16.7 × 10⁻¹⁶ Ω m² in the ab plane and 32000 along c, with a harmonic mean of 25.1. A product of over 999 isn't given as a value, since it is only rough, and the k-mesh's noise can make it far too low.", "A plasma frequency under 0.2 eV may be mostly the k-mesh's noise."]}, "run_times": {"this_property": ["r²SCAN single point with band energies, 5 runs (4 atoms, 1,323 k-points): from 10 s (bands at 169 k-points) to 13 s (bands at 512 k-points) on 4 vCPUs (AMD EPYC), summing to 53 s.", "r²SCAN single point with band energies, 3 runs (4 atoms, 1,323 k-points): from 7 s to 8 s (both of those: bands at 1,633 k-points) on 16 vCPUs (AMD EPYC), summing to 23 s.", "BoltzTraP2, band interpolation and Boltzmann transport, 3 runs (4 atoms, 2 bands): from 6 s (169 irreducible k-points) to 10 s (1,118 irreducible k-points) on 4 vCPUs (AMD EPYC), summing to 23 s.", "BoltzTraP2, band interpolation and Boltzmann transport (4 atoms, 2 bands, 3,266 irreducible k-points): 81 s on 32 vCPUs (AMD EPYC).", "Together these used 54 vCPU-minutes."]}}